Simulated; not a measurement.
{"formula": "Cs2Li2GeO4", "space_group": "P-1", "property": "effective masses", "method": {"name": "r²SCAN without spin–orbit coupling or phonons, as the bare bands' conductivity masses, averaged over each edge's carriers at 300 K", "program": "The DFT code and BoltzTraP2 26.3.1", "known_error": "We have no test on bands as narrow as its holes', whose masses depend strongly on the functional, and whose real carriers often hop as small polarons, while in our tests the electrons' masses of 12 semiconductors were 8% off HSE06's."}, "notes": ["A carrier's mass is the harmonic mean over directions.", "The distance to the next band is the least at one k-point, among the states within 0.1 eV of the edge.", "Coordinates of k are in the reciprocal axes of the conventional cell.", "The remaining notes are on the crystal's structure and ground state.", "The gap in r²SCAN is typically 20 to 30% too narrow, by our tests."], "values": {"electron_mass_mₑ": 0.44, "electron_masses_by_direction_mₑ": {"at 24° from [11−1]": 0.4, "at 12° from [011]": 0.43, "at 4° from [1−10]": 0.5}, "electron_density_of_states_mass_mₑ": 0.43, "effective_density_of_conduction_states_at_300_K_per_cm3": 7.1e+18, "conduction_bottom_at": "Γ", "distance_to_the_next_conduction_band_eV": 1.1, "hole_mass_mₑ": 5.7, "hole_masses_by_direction_mₑ": {"at 17° from the normal to the bc plane": 3.4, "at 18° from c": 4.9, "at 5° from b": 32}, "hole_density_of_states_mass_mₑ": 6.9, "effective_density_of_valence_states_at_300_K_per_cm3": 4.6e+20, "valence_top_at": "zone-boundary point k = (0, 0.5, 0.5)", "distance_to_the_next_valence_band_eV": 0.01}, "structure": {"cell": {"a": 5.678, "b": 5.825, "c": 9.434, "alpha": 84.25, "beta": 76.22, "gamma": 86.99}, "sites": [["Cs", "2i", 0.0174, 0.1487, 0.2875], ["Cs", "2i", 0.2859, 0.7306, 0.016], ["Li", "2i", 0.1946, 0.5866, 0.4215], ["Li", "2i", 0.4322, 0.1835, 0.4397], ["Ge", "2i", 0.3615, 0.3182, 0.7054], ["O", "2i", 0.1426, 0.3599, 0.5958], ["O", "2i", 0.2353, 0.2006, 0.8826], ["O", "2i", 0.4063, 0.8608, 0.3988], ["O", "2i", 0.4811, 0.4291, 0.2902]], "relaxed_in": "r²SCAN", "starting_structure": "a measured one from the Crystallography Open Database"}, "ground_state": {"method": "r²SCAN", "program": "dft", "energy_above_hull_meV_per_atom": 0, "magnetic_order": "none"}, "run_times": {"this_property": ["r²SCAN single point with band energies, 5 runs (18 atoms, 32 k-points): from 11 s (bands at 98 k-points) to 23 s (bands at 320 k-points) on 16 vCPUs (AMD EPYC), summing to 80 s.", "BoltzTraP2, band interpolation and Boltzmann transport (18 atoms, 7 bands, 616 irreducible k-points): 10 s on 4 vCPUs (AMD EPYC).", "Together these used 22 vCPU-minutes."]}}